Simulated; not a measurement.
{"formula": "Ba4Nb0.5Ta1.5O9", "space_group": "P6_3/m", "property": "random alloy", "of": {"alloy": "Ba4(Nb1-xTax)2O9", "x": 0.75}, "method": {"name": "r²SCAN on a special quasirandom cell of 120 atoms, at 0 K and without the entropy of mixing; the gap is HSE06's without spin–orbit coupling, self-consistent on one k-point, plus what a dense mesh adds in the end members, and with degenerate band edges averaged", "program": "The DFT code, and icet 4.0 for the arrangement"}, "notes": ["In our tests two codes' mixing energies differed by up to 1.3 meV per atom, which here would be 0.05 eV in the interaction parameter.", "The cell holds only 4 Nb atoms, so it is a rough stand-in for a random alloy, above all for the bowing.", "The distances are means over each shared site's 6 nearest atoms.", "The formation energy is relative to bcc Ba, bcc Nb, bcc Ta and O₂ molecules."], "structure": {"cell": {"a": 6.093, "c": 16.524}, "sites": [["Ba", "2a", 0, 0, 0.25], ["Ba", "2b", 0, 0, 0], ["Ba", "4f", "1/3", "2/3", 0.1338], [{"Nb": 0.25, "Ta": 0.75}, "4f", "1/3", "2/3", 0.6594], ["O", "6h", 0.4738, 0.0453, 0.25], ["O", "12i", 0.1094, 0.3562, 0.6084]], "relaxed_in": "r²SCAN", "starting_structure": "one between the relaxed Ba4Nb2O9 and Ba4Ta2O9, both begun in the structure of Ba4Nb2O9, which is a calculated one from the Materials Project"}, "values": {"band_gap_eV": 5.42, "band_gap_with_spin_orbit_eV": 5.41, "gap_type": "direct", "valence_top_at": "M", "conduction_bottom_at": "M", "gaps_to_the_conduction_edge_at_other_points_eV": {"Γ": 5.61}, "bowing_at_this_x_eV": 0.49, "end_members_gaps_in_this_structure_eV": {"Ba4Nb2O9": 5.16, "Ba4Ta2O9": 5.59}, "mixing_energy_meV_per_atom": -0.1, "interaction_parameter_eV_per_shared_site": -0.006, "formation_energy_eV_per_atom": -3.211, "density_g_per_cm3": 6.32, "volume_Å3_per_atom": 17.71, "volume_above_vegards_law_percent": -0.1, "mean_nearest_neighbour_distances_Å": {"Nb–O": 2.03, "Ta–O": 2.02}}, "ground_state": {"method": "r²SCAN", "program": "dft", "energy_above_hull_meV_per_atom": 0}, "notes_on_the_results": {"notes": ["The structure is the supercell's average, in Ba4Nb2O9's symmetry, and the atoms lie up to 0.14 Å from its sites. A learned potential took the relaxation's first steps, and DFT finished it."], "on_the_method": {"known_error": "In our tests on 35 oxides of early transition metals to which it gave over 4 eV, HSE06's gap was always wider than the measured one, mostly an edge of absorption, by 1.0 eV on average."}}, "run_times": {"this_property": ["The learned potential PET-MAD, first guess at the structure, which DFT may not use, 2 runs (30 atoms): 9 to 11 s each on 4 vCPUs (AMD EPYC).", "r²SCAN single point, 2 runs (30 atoms): 11 s (32 k-points, spin-polarised) and 11 s (108 k-points) on 16 vCPUs (AMD EPYC).", "r²SCAN relaxation (30 atoms, 32 k-points, 5 steps): 12 s on 16 vCPUs (AMD EPYC).", "r²SCAN single point with band energies, 2 runs (30 atoms, 32 k-points): 17 s (bands at 26 k-points) and 20 s (bands at 50 k-points) on 16 vCPUs (AMD EPYC).", "r²SCAN single point, 2 runs (30 atoms): 10 s (108 k-points) and 11 s (32 k-points, spin-polarised) on 16 vCPUs (AMD EPYC).", "r²SCAN single point, 2 runs (30 atoms, 32 k-points): 25 to 28 s each on 4 vCPUs (AMD EPYC).", "r²SCAN relaxation, 2 runs: 13 s (30 atoms, 32 k-points, 5 steps) and 2.8 min (120 atoms, 2×2×2 k-mesh, 9 steps) on 16 vCPUs (AMD EPYC).", "r²SCAN single point with band energies, 3 runs: from 9 s (30 atoms, 32 k-points, bands at 23 k-points) to 30 s (120 atoms, 1 k-point, bands at 3 k-points) on 16 vCPUs (AMD EPYC), summing to 57 s.", "r²SCAN single point with band energies, 2 runs (30 atoms, 4 k-points, bands at 2 k-points): 12 s each on 4 vCPUs (AMD EPYC).", "The learned potential PET-MAD, relaxations of the shaken end members, with the choice of their supercell (120 atoms): 78 s on 4 vCPUs (AMD EPYC).", "HSE06 single point with band energies, 4 runs (30 atoms, bands at 2 k-points): from 24 s (18 k-points) to 58 s (4 k-points) on 16 vCPUs (AMD EPYC), summing to 2.5 min.", "icet and the learned potential PET-MAD, search for a special quasirandom structure, and its relaxation to start DFT from (120 atoms): 63 s on 4 vCPUs (AMD EPYC).", "r²SCAN+SOC single point with band energies, 2 runs (30 atoms, 4 k-points, bands at 2 k-points): 10 to 12 s each on 16 vCPUs (AMD EPYC).", "HSE06 single point with unfolded bands (120 atoms, 1 k-point, bands at 2 k-points): 64 min on 16 vCPUs (AMD EPYC).", "Together these used 20 vCPU-hours.", "Its runs, timed or not, include those on its pure end members."]}}